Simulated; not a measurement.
{"formula": "Zn5TeSe4", "space_group": "R3m", "property": "second-order optical susceptibility", "method": {"name": "r²SCAN perturbation theory to third order, for the electrons at low frequency with the ions held", "program": "The DFT code, with our own scripts for the figures over directions", "known_error": "In our tests on CdTe, ZnGeP₂, GaAs and ZnO, whose gaps in r²SCAN are under 1.5 eV, the largest entries were 1.2, 1.2, 1.35 and 3.2 times those measured with infrared light (ZnO's by Zu et al., arXiv:2304.14532), and a smaller entry was far rougher."}, "notes": ["The response has local fields but no excitons, and keeps r²SCAN's own gap, which is about 1.0 eV on its k-mesh, though a mesh can miss the band edges.", "d is half of χ⁽²⁾, in Voigt's notation with x along a and z along c. Symmetry, and Kleinman's at low frequency, gives the entries that aren't listed, and all change sign in the inverted crystal.", "A powder's d is Kurtz and Perry's root mean square over orientations, which ignores phase matching. The largest d is a size, without its sign.", "The values leave out spin–orbit coupling.", "The remaining notes are on the crystal's structure and ground state.", "With spin–orbit coupling a gap in r²SCAN is usually too narrow, so it needn't be nearer the real one than the gap without."], "caution": "The crystal's structure or ground state is in some doubt; see the notes after the results.", "values": {"powder_d_pm_per_V": 24.1, "largest_d_with_pump_and_harmonic_polarised_alike_pm_per_V": 35.6, "light_polarised_for_that_d": "along c", "d_pm_per_V": {"d33": 35.6, "d22": -23.6, "d31": -15.2}, "refractive_indices_for_light_polarised": {"across c": 2.604, "along c": 2.596}, "miller_ratio_pm_per_V": 0.126}, "structure": {"cell": {"a": 4.072, "c": 49.845}, "sites": [["Zn", "3a", 0, 0, 0], ["Zn", "3a", 0, 0, 0.1946], ["Zn", "3a", 0, 0, 0.398], ["Zn", "3a", 0, 0, 0.593], ["Zn", "3a", 0, 0, 0.7963], ["Te", "3a", 0, 0, 0.6459], ["Se", "3a", 0, 0, 0.049], ["Se", "3a", 0, 0, 0.2439], ["Se", "3a", 0, 0, 0.4473], ["Se", "3a", 0, 0, 0.8456]], "relaxed_in": "r²SCAN", "starting_structure": "a calculated one from the Alexandria database"}, "ground_state": {"method": "r²SCAN", "program": "dft", "energy_above_hull_meV_per_atom": 20, "magnetic_order": "none"}, "notes_on_the_results": {"notes": ["Miller's ratio is the powder's d over the cube of the mean linear susceptibility. The run bounds its own numerical error at 0.01 pm/V in an entry of d.", "The remaining notes are on the crystal's structure and ground state.", "Without spin–orbit coupling, a narrow gap in r²SCAN of a compound of Sb, Te, Hg or Tl can be too wide as well as too narrow."]}, "run_times": {"this_property": ["r²SCAN DFPT Raman tensors and χ⁽²⁾ with their ground state (10 atoms, 49 k-points, 1,323-point k-mesh for the density and further k-points of its own for the field's response): 7.3 min on 16 vCPUs (AMD EPYC)."]}}